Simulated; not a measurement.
{"material": "amorphous Al₀.₈Ga₀.₂O₁.₅ on GaN", "family": "amorphous insulators on GaN and silicon carbide", "design": {"channel": "GaN", "host": "Al", "guest": "Ga", "share": 0.2, "nitrogen": 0}, "what": "one cell of amorphous Al₀.₈Ga₀.₂O₁.₅", "formula": "Al40Ga10O75", "method": "Quenched from the melt with the learned potential PET-MAD, which also gave the vibrations, and relaxed with its cell in r²SCAN (our DFT code). The gap with vibrations is from one snapshot, so its difference from the gap at rest is noisy. A gap is at Γ. It passes over one filled level for every 20 anions, and up to as many empty ones that are spread over fewer than ten atoms. Our DFT code is version 0.2.0, and VASP is version 6.6.1, in our patched build r10. PET-MAD gives forces in two ways, as the gradient of its energy and by a quicker direct prediction, which needn't agree with it. This cell was quenched with the gradient, and the glasses in the method's own check against measurements with the direct forces. The optical permittivity is from r²SCAN in VASP.", "check_against_measurements": {"summary": "Barriers for holes were compared with 18 photoemission values from three groups, mostly of simple oxides on GaN. A change of insulator within one group's values was 0.63 eV off, against 1.03 eV for predicting no change, but among the metal oxides alone it was hardly better than predicting no change. Barriers for electrons failed the same check (1.6 eV off, no better than no change), and oxynitrides, the interface's own dipole and the other properties are unchecked.", "properties": {"barrier for holes": {"bar": "missed, with an error in a change of 0.63 eV, where 0.5 was allowed and predicting no change gives 1.03", "least_change_taken_as_resolved": "0.65 eV"}}, "failed": {"barrier for electrons": "an error in a change of 1.63 eV, against a bar of 0.50 and 1.60 for predicting no change"}}, "known_limit": "Against 12 measured cases on GaN and SiC, ten of this method's conduction edges were within about 0.8 eV, as often high as low. MgO's was about 3 eV too low, and that of an oxide of Al and Ti 1.5 eV too high. So a change in the barrier for electrons between insulators was no better than predicting none.", "caveats": ["By our own rule, a cell is partly crystallised if its cations' strongest Bragg peak is over half a perfect crystal's. Glassy ones have 0.15 to 0.4 of it, and some lie between.", "The hybrid's gaps of these glasses can miss those of real films by about 2 eV either way. Silica's is 9.9 eV against a measured 8.9 (Afanas'ev and Stesmans, 2000), and MgO's barriers on GaN are 2.3 eV for holes and 0.1 for electrons, against a measured 1.2 and 2.8 (Supardan and colleagues, 2019)."], "quench_ps": 13.8, "partly_crystallised": false, "density_g_cm3": 3.614, "optical_permittivity_zz": 2.951, "gap_ev": {"r2scan": 3.768, "hse06": 4.879, "dielectric_dependent_pbe0": 6.533, "dielectric_dependent_pbe0_with_vibrations": 6.38}, "cations": {"Al": {"anions_around": 4.625, "median_bond_angstrom": 1.827}, "Ga": {"anions_around": 4.5, "median_bond_angstrom": 1.887}}, "largest_force_left_ev_angstrom": 0.052, "structure_from_learned_potential": {"lattice_angstrom": [[11.127, 0.0, 0.0], [0.0, 11.127, 0.0], [0.0, 0.0, 11.127]], "sites_fractional": [["Ga", 0.7702, 0.6565, 0.4561], ["O", 0.1058, 0.2393, 0.5818], ["O", 0.9722, 0.7036, 0.2255], ["O", 0.9263, 0.3761, 0.878], ["O", 0.4926, 0.97, 0.0873], ["O", 0.3111, 0.5258, 0.974], ["O", 0.7971, 0.5994, 0.1099], ["Al", 0.8573, 0.3455, 0.7389], ["O", 0.6849, 0.5494, 0.3644], ["O", 0.7216, 0.0534, 0.0588], ["O", 0.3419, 0.3474, 0.131], ["O", 0.8155, 0.1712, 0.219], ["O", 0.0959, 0.6585, 0.6057], ["O", 0.6928, 0.6485, 0.5961], ["Al", 0.0628, 0.7292, 0.9436], ["O", 0.068, 0.8651, 0.8627], ["Al", 0.1617, 0.9875, 0.821], ["Al", 0.5518, 0.6858, 0.1287], ["Ga", 0.7838, 0.1121, 0.599], ["Ga", 0.1906, 0.3212, 0.1939], ["O", 0.9269, 0.6254, 0.4381], ["Al", 0.1749, 0.5879, 0.7182], ["Al", 0.9121, 0.2981, 0.2373], ["Al", 0.2706, 0.9182, 0.3931], ["Al", 0.6357, 0.3797, 0.8907], ["Ga", 0.5951, 0.1642, 0.3504], ["Al", 0.0936, 0.824, 0.5892], ["O", 0.7359, 0.516, 0.9079], ["O", 0.8873, 0.4491, 0.2833], ["Al", 0.4128, 0.6059, 0.8759], ["Al", 0.4123, 0.7798, 0.533], ["Al", 0.6894, 0.6708, 0.9245], ["O", 0.3254, 0.9953, 0.809], ["O", 0.3562, 0.7636, 0.8885], ["Ga", 0.3039, 0.7939, 0.0444], ["Ga", 0.2348, 0.3137, 0.6814], ["Al", 0.3589, 0.0673, 0.0717], ["O", 0.6907, 0.7914, 0.0412], ["O", 0.9092, 0.7581, 0.9675], ["O", 0.1761, 0.8577, 0.2763], ["Al", 0.8905, 0.8442, 0.8212], ["O", 0.608, 0.0067, 0.3081], ["Al", 0.4235, 0.8771, 0.8029], ["O", 0.5269, 0.5258, 0.7717], ["Ga", 0.4233, 0.5101, 0.6342], ["O", 0.5147, 0.3785, 0.9925], ["Al", 0.8614, 0.4736, 0.0068], ["O", 0.5347, 0.1683, 0.724], ["O", 0.8978, 0.0467, 0.4943], ["O", 0.1689, 0.0471, 0.4351], ["Al", 0.174, 0.5443, 0.0702], ["Al", 0.3638, 0.3296, 0.4173], ["O", 0.0907, 0.6129, 0.8438], ["Al", 0.1781, 0.0959, 0.588], ["Al", 0.8708, 0.0428, 0.1382], ["O", 0.7139, 0.2404, 0.9373], ["O", 0.8877, 0.4588, 0.6352], ["O", 0.4243, 0.8673, 0.4004], ["O", 0.3394, 0.0086, 0.2475], ["Al", 0.6262, 0.9393, 0.0035], ["O", 0.0151, 0.5225, 0.0216], ["O", 0.0333, 0.2899, 0.1387], ["Al", 0.0133, 0.0769, 0.3904], ["Al", 0.0697, 0.4473, 0.881], ["O", 0.0087, 0.8595, 0.4513], ["O", 0.1274, 0.1348, 0.8542], ["O", 0.7281, 0.955, 0.6171], ["O", 0.0173, 0.0092, 0.2387], ["Al", 0.01, 0.5505, 0.3065], ["Al", 0.6522, 0.8736, 0.7299], ["O", 0.8511, 0.1845, 0.7327], ["O", 0.3872, 0.1732, 0.9586], ["O", 0.6026, 0.7824, 0.2514], ["O", 0.5863, 0.2568, 0.2058], ["O", 0.1461, 0.4982, 0.2192], ["Al", 0.8479, 0.7484, 0.1149], ["O", 0.1713, 0.352, 0.9654], ["O", 0.4101, 0.7585, 0.1606], ["Al", 0.3899, 0.1564, 0.794], ["O", 0.3044, 0.1597, 0.6515], ["Al", 0.1829, 0.997, 0.1873], ["O", 0.3527, 0.3257, 0.7999], ["O", 0.2264, 0.2897, 0.355], ["Al", 0.7063, 0.2201, 0.1], ["O", 0.5379, 0.6506, 0.9692], ["O", 0.7385, 0.7567, 0.7998], ["O", 0.936, 0.8272, 0.6644], ["Ga", 0.5544, 0.2524, 0.5894], ["O", 0.4938, 0.8299, 0.6655], ["Al", 0.8646, 0.8929, 0.538], ["O", 0.4645, 0.2107, 0.4463], ["O", 0.1249, 0.9701, 0.6632], ["Al", 0.4922, 0.3924, 0.1626], ["O", 0.2047, 0.1458, 0.1235], ["O", 0.5801, 0.5297, 0.1715], ["Al", 0.472, 0.8996, 0.2447], ["O", 0.166, 0.7052, 0.0588], ["O", 0.2534, 0.8256, 0.5318], ["O", 0.3225, 0.3983, 0.5573], ["O", 0.1294, 0.4347, 0.7263], ["O", 0.7805, 0.3719, 0.1124], ["O", 0.2427, 0.9474, 0.0427], ["O", 0.8355, 0.8914, 0.2018], ["O", 0.9361, 0.1092, 0.0052], ["Al", 0.707, 0.8847, 0.3028], ["Al", 0.0202, 0.8357, 0.2961], ["O", 0.7719, 0.8207, 0.4285], ["Al", 0.3467, 0.3461, 0.9631], ["Al", 0.0975, 0.3152, 0.4453], ["O", 0.5655, 0.9258, 0.8566], ["Al", 0.819, 0.1214, 0.8891], ["O", 0.9898, 0.2322, 0.3668], ["O", 0.8014, 0.9717, 0.8459], ["O", 0.4502, 0.6258, 0.5034], ["Ga", 0.6714, 0.512, 0.6725], ["O", 0.6879, 0.2006, 0.4968], ["O", 0.6971, 0.3644, 0.7388], ["Ga", 0.0875, 0.1981, 0.9993], ["Al", 0.7393, 0.498, 0.2175], ["Al", 0.5393, 0.5221, 0.4186], ["O", 0.5621, 0.4259, 0.554], ["O", 0.3263, 0.6072, 0.7271], ["Al", 0.9921, 0.544, 0.5557], ["O", 0.0742, 0.4671, 0.4445], ["O", 0.4513, 0.4271, 0.3292]]}, "structure_after_r2scan": {"lattice_angstrom": [[11.138, 0.11, 0.156], [0.11, 11.03, 0.088], [0.156, 0.088, 11.135]], "sites_fractional": [["Ga", 0.7619, 0.6654, 0.455], ["O", 0.1052, 0.24, 0.5834], ["O", 0.9731, 0.7025, 0.2282], ["O", 0.9283, 0.3749, 0.8779], ["O", 0.5015, 0.9683, 0.0746], ["O", 0.312, 0.5256, 0.9754], ["O", 0.8016, 0.5971, 0.115], ["Al", 0.8543, 0.3453, 0.7433], ["O", 0.6824, 0.5546, 0.3683], ["O", 0.723, 0.0553, 0.064], ["O", 0.3416, 0.3464, 0.1322], ["O", 0.8149, 0.1671, 0.2264], ["O", 0.0904, 0.6601, 0.6048], ["O", 0.6833, 0.6689, 0.6008], ["Al", 0.0695, 0.7348, 0.9414], ["O", 0.0736, 0.8714, 0.863], ["Al", 0.1664, 0.9917, 0.8186], ["Al", 0.5553, 0.6876, 0.1281], ["Ga", 0.7723, 0.1066, 0.6104], ["Ga", 0.1893, 0.3168, 0.1945], ["O", 0.9191, 0.6294, 0.4421], ["Al", 0.1734, 0.5886, 0.714], ["Al", 0.9098, 0.296, 0.2404], ["Al", 0.2706, 0.917, 0.3873], ["Al", 0.6387, 0.3815, 0.8959], ["Ga", 0.5957, 0.1638, 0.3522], ["Al", 0.0927, 0.8281, 0.5893], ["O", 0.737, 0.512, 0.9172], ["O", 0.8845, 0.4474, 0.291], ["Al", 0.4137, 0.6069, 0.8764], ["Al", 0.4055, 0.7777, 0.527], ["Al", 0.6893, 0.667, 0.9266], ["O", 0.3305, 0.9979, 0.8081], ["O", 0.3552, 0.7633, 0.8872], ["Ga", 0.3059, 0.7911, 0.0458], ["Ga", 0.2334, 0.3147, 0.6815], ["Al", 0.3649, 0.0635, 0.0664], ["O", 0.6938, 0.7866, 0.0391], ["O", 0.9154, 0.759, 0.9679], ["O", 0.1786, 0.8569, 0.2736], ["Al", 0.885, 0.843, 0.8233], ["O", 0.6035, 0.0078, 0.3042], ["Al", 0.427, 0.8756, 0.8003], ["O", 0.5293, 0.5374, 0.7682], ["Ga", 0.4242, 0.5095, 0.6363], ["O", 0.5132, 0.3816, 0.9928], ["Al", 0.8633, 0.4704, 0.0117], ["O", 0.5382, 0.166, 0.7214], ["O", 0.8943, 0.0502, 0.5031], ["O", 0.17, 0.0475, 0.4325], ["Al", 0.1714, 0.542, 0.0699], ["Al", 0.3591, 0.3321, 0.4173], ["O", 0.0953, 0.615, 0.845], ["Al", 0.1834, 0.0981, 0.5839], ["Al", 0.8725, 0.0419, 0.1396], ["O", 0.7176, 0.2441, 0.9438], ["O", 0.8732, 0.4692, 0.6406], ["O", 0.4237, 0.8681, 0.3956], ["O", 0.3418, 0.0094, 0.2391], ["Al", 0.6436, 0.9391, 0.9831], ["O", 0.0146, 0.5198, 0.0214], ["O", 0.0321, 0.2899, 0.1401], ["Al", 0.0112, 0.0711, 0.3946], ["Al", 0.0696, 0.4486, 0.8808], ["O", 0.0087, 0.8651, 0.4498], ["O", 0.131, 0.1408, 0.8517], ["O", 0.7269, 0.944, 0.6254], ["O", 0.0167, 0.0072, 0.2396], ["Al", 0.0056, 0.5497, 0.3092], ["Al", 0.6453, 0.8295, 0.7054], ["O", 0.8469, 0.1815, 0.7376], ["O", 0.3879, 0.1751, 0.9549], ["O", 0.6057, 0.7823, 0.2502], ["O", 0.5856, 0.2594, 0.2086], ["O", 0.1411, 0.4953, 0.2199], ["Al", 0.8504, 0.7463, 0.1138], ["O", 0.1738, 0.3539, 0.9641], ["O", 0.4124, 0.76, 0.1614], ["Al", 0.3917, 0.1582, 0.7911], ["O", 0.3068, 0.1613, 0.6487], ["Al", 0.1841, 0.9982, 0.1841], ["O", 0.3543, 0.3302, 0.7954], ["O", 0.2247, 0.2901, 0.3572], ["Al", 0.7079, 0.2182, 0.1062], ["O", 0.5372, 0.6495, 0.9708], ["O", 0.7491, 0.7456, 0.8006], ["O", 0.9382, 0.8349, 0.6672], ["Ga", 0.5507, 0.2544, 0.587], ["O", 0.4847, 0.8213, 0.6575], ["Al", 0.8637, 0.8946, 0.5389], ["O", 0.4634, 0.214, 0.4472], ["O", 0.1325, 0.9716, 0.662], ["Al", 0.49, 0.3943, 0.1624], ["O", 0.2052, 0.1471, 0.1212], ["O", 0.5824, 0.5289, 0.1747], ["Al", 0.4758, 0.9019, 0.2379], ["O", 0.1662, 0.7051, 0.0592], ["O", 0.2486, 0.8215, 0.5247], ["O", 0.3229, 0.4019, 0.5573], ["O", 0.1232, 0.4364, 0.7231], ["O", 0.7857, 0.3679, 0.1208], ["O", 0.2462, 0.9476, 0.0405], ["O", 0.837, 0.8896, 0.1976], ["O", 0.9398, 0.1107, 0.0075], ["Al", 0.7062, 0.8873, 0.2973], ["Al", 0.0225, 0.8346, 0.2947], ["O", 0.7714, 0.8302, 0.4262], ["Al", 0.3481, 0.3473, 0.9625], ["Al", 0.0923, 0.3134, 0.4457], ["O", 0.5736, 0.9023, 0.8428], ["Al", 0.8214, 0.1219, 0.897], ["O", 0.9898, 0.2293, 0.3683], ["O", 0.7966, 0.9689, 0.8695], ["O", 0.4468, 0.625, 0.5], ["Ga", 0.6751, 0.5165, 0.6685], ["O", 0.6854, 0.1953, 0.4978], ["O", 0.6946, 0.3677, 0.7434], ["Ga", 0.0895, 0.2005, 0.9992], ["Al", 0.7398, 0.4973, 0.2231], ["Al", 0.5344, 0.5224, 0.4138], ["O", 0.5666, 0.4294, 0.5532], ["O", 0.3233, 0.6064, 0.7273], ["Al", 0.9859, 0.5484, 0.559], ["O", 0.0668, 0.4668, 0.4483], ["O", 0.4465, 0.43, 0.3281]]}, "run_times": ["r²SCAN and HSE06 on the channel's crystal in our DFT code (4 atoms): 11 s on 16 vCPUs (Intel Xeon).", "melt and quench of the insulator on the channel with PET-MAD, 10 runs (302 atoms): 736 to 3,460 s each on 16 vCPUs (AMD EPYC, Intel Xeon).", "r²SCAN relaxation of the stack in our DFT code, 10 runs (392 atoms): 294 to 611 s each on 16 vCPUs (AMD EPYC, Intel Xeon).", "melt, quench and vibrations of the glass with PET-MAD, on its energy's gradient, 6 runs (125 atoms): 4,374 to 4,922 s each on 4 vCPUs (AMD EPYC).", "r²SCAN relaxation of the glass in our DFT code, 6 runs (125 atoms): 120 to 239 s each on 16 vCPUs (AMD EPYC, Intel Xeon).", "levels of the glass in our DFT code, once with HSE06 and twice with dielectric-dependent PBE0, 6 runs (125 atoms): 197 to 391 s each on 16 vCPUs (AMD EPYC, Intel Xeon)."]}